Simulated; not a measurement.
{"formula": "Eu3V2O8", "space_group": "C2", "property": "effective masses", "method": {"name": "r²SCAN without spin–orbit coupling or phonons, as the bare bands' conductivity masses, averaged over each edge's carriers at 300 K", "program": "The DFT code and BoltzTraP2 26.3.1"}, "notes": ["A carrier's mass is the harmonic mean over directions.", "The distance to the next band is the least at one k-point, among the states within 0.1 eV of the edge.", "A density-of-states mass is that of one band with both spins which would hold as many carriers.", "Spin–orbit coupling on its heavy atoms can change the masses markedly.", "The moments are held in their order, which a real crystal may have lost at 300 K. Another order, even of nearly the same energy, can halve or double a heavy mass.", "Values are capped at 50 mₑ. A heavier mass is only rough, and the interpolation's noise can make it far too light.", "r²SCAN puts europium's filled 4f states too high, so the holes here may be theirs where a real crystal's aren't.", "Coordinates of k are in the reciprocal axes of the conventional cell.", "The remaining notes are on the crystal's structure and ground state.", "r²SCAN can make the volume of a compound of divalent Eu 5% too small.", "r²SCAN puts europium's filled 4f states too high, so the real gap may be much wider than r²SCAN's.", "r²SCAN can choose the wrong magnetic order, or give one to a crystal that really has none."], "caution": "Some of these results are doubtful; see the notes after them.", "structure": {"cell": {"a": 9.759, "b": 5.519, "c": 7.316, "beta": 115.99}, "sites": [["Eu", "2a", 0, 0, 0], ["Eu", "4c", 0.1991, 0.9446, 0.602], ["V", "4c", 0.0956, 0.4497, 0.784], ["O", "4c", 0.0355, 0.2196, 0.3212], ["O", "4c", -0.0039, 0.7255, 0.2926], ["O", "4c", 0.1706, 0.3988, 0.0404], ["O", "4c", 0.2369, 0.4237, 0.702]], "relaxed_in": "r²SCAN", "starting_structure": "a calculated one from the Open Quantum Materials Database"}, "values": {"electron_mass_mₑ": 3.9, "electron_masses_by_direction_mₑ": {"at 14° from the normal to the ab plane": 3.2, "along b": 4.3, "at 14° from a": 4.4}, "electron_density_of_states_mass_mₑ": 3.7, "effective_density_of_conduction_states_at_300_K_per_cm3": 1.8e+20, "conduction_bottom_at": "zone-boundary point k = (0.5, 0.5, 0)", "distance_to_the_next_conduction_band_of_its_spin_eV": 0.14, "distance_to_the_conduction_bottom_of_the_other_spin_eV": 0.4, "hole_mass_mₑ": "over 50", "hole_masses_by_direction_mₑ": {"at 10° from the normal to the bc plane": "over 50", "along b": "over 50", "at 10° from c": "over 50"}, "hole_density_of_states_mass_mₑ": 34, "effective_density_of_valence_states_at_300_K_per_cm3": 5e+21, "valence_top_at": "near k = (0.57, 0, 0.01)", "distance_to_the_next_valence_band_of_its_spin_eV": 0.0, "distance_to_the_valence_top_of_the_other_spin_eV": "over 3"}, "ground_state": {"method": "r²SCAN", "program": "dft", "energy_above_hull_meV_per_atom": 22, "magnetic_order": "ferromagnetic"}, "notes_on_the_results": {"notes": ["Holes, whose edge lies at a point near k = (0.57, 0, 0.01): 100 mₑ at 10° from the normal to the bc plane, 320 along b and 330 at 10° from c, with a harmonic mean of 190. Their density-of-states mass, that of one band with both spins which would hold as many carriers as all their valleys do, is 33.9 mₑ. At the edge's own wavevector, the next band of its spin lies 0.04 eV lower. Among the states within 0.1 eV of the edge, that vertical distance falls to zero. The other spin's edge lies about 3.79 eV lower.", "The gap of these bands, 0.21 eV, is well under HSE06's, 1.38, so their edges may be other states than the real ones, or have other shapes.", "The remaining notes are on the crystal's structure and ground state.", "The crystal's relaxation moved far from the starting structure."], "on_the_method": {"known_error": "We have no test on magnets or on bands as narrow as its electrons' and holes', whose masses depend strongly on the functional, and whose real carriers often hop as small polarons."}}, "run_times": {"this_property": ["r²SCAN single point with band energies, 6 runs (13 atoms, 240 k-points, spin-polarised): from 14 s (bands at 1 k-point) to 74 s (bands at 320 k-points) on 16 vCPUs (AMD EPYC), summing to 4.1 min.", "BoltzTraP2, band interpolation and Boltzmann transport (13 atoms, 26 bands, 349 irreducible k-points): 21 s on 4 vCPUs (Intel Xeon).", "Together these used 67 vCPU-minutes."]}}